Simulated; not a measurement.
{"formula": "K2InPuO6", "space_group": "Fm-3m", "property": "effective masses", "method": {"name": "r²SCAN without spin–orbit coupling or phonons, as the bare bands' conductivity masses, averaged over each edge's carriers at 300 K", "program": "The DFT code and BoltzTraP2 26.3.1", "known_error": "We have no test on magnets or on bands as narrow as its electrons', whose masses depend strongly on the functional, and whose real carriers often hop as small polarons."}, "notes": ["The distance to the next band is the least at one k-point, among the states within 0.1 eV of the edge.", "The masses are averaged over magnetic domains.", "The moments are held in their order, which a real crystal may have lost at 300 K. Another order, even of nearly the same energy, can halve or double a heavy mass.", "In reality an actinide's 5f bands are much changed by spin–orbit coupling and by correlation, which are left out, so the figures for any edge that is made of them are only a rough guide.", "The remaining notes are on the crystal's structure and ground state.", "A partly filled 5f shell has several states in r²SCAN, and a calculation can end in one that is up to 0.1 eV per atom above the lowest, with another gap and another ranking of the magnetic orders.", "r²SCAN puts the filled 5f levels of plutonium too high and the empty ones too low, so the real gap may be much wider than r²SCAN's, as it was by 1.5 to 2 eV in our tests of three dioxides.", "With spin–orbit coupling a gap in r²SCAN is usually too narrow, so it needn't be nearer the real one than the gap without.", "r²SCAN can choose the wrong magnetic order, or give one to a crystal that really has none."], "caution": "The crystal's structure or ground state is in some doubt; see the notes after the results.", "structure": {"cell": {"a": 8.317}, "sites": [["K", "8c", 0.25, 0.25, 0.25], ["In", "4a", 0, 0, 0], ["Pu", "4b", 0.5, 0.5, 0.5], ["O", "24e", 0.2595, 0, 0]], "relaxed_in": "r²SCAN", "starting_structure": "a calculated one from the Alexandria database"}, "values": {"electron_mass_mₑ": 19, "electron_density_of_states_mass_mₑ": 24, "effective_density_of_conduction_states_at_300_K_per_cm3": 2.9e+21, "distance_to_the_next_conduction_band_of_its_spin_eV": 0.0, "hole_mass_mₑ": 2.9, "hole_density_of_states_mass_mₑ": 5.8, "effective_density_of_valence_states_at_300_K_per_cm3": 3.5e+20, "distance_to_the_next_valence_band_of_its_spin_eV": 0.0}, "ground_state": {"method": "r²SCAN", "program": "dft", "energy_above_hull_meV_per_atom": 2, "magnetic_order": "antiferromagnetic"}, "notes_on_the_results": {"notes": ["The magnetic cell is twice as large as the crystal's primitive cell. That folds the bands, so the next band can be the same one, brought from another wavevector.", "The remaining notes are on the crystal's structure and ground state.", "The ground state's moments on plutonium are the spins alone, without the orbital moments that spin–orbit coupling brings. The real moments on plutonium, and their order, may be quite different, or they may vanish."]}, "run_times": {"this_property": ["r²SCAN single point with band energies, 5 runs (20 atoms, 216 k-points, spin-polarised): from 59 s (bands at 30 k-points) to 80 s (bands at 218 k-points) on 16 vCPUs, summing to 5.7 min.", "BoltzTraP2, band interpolation and Boltzmann transport (20 atoms, 32 bands, 391 irreducible k-points): 13 s on 4 vCPUs (Intel Xeon).", "Together these used 92 vCPU-minutes."]}}